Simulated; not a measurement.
{"formula": "Y2AgAu4Ga3", "space_group": "P-4m2", "property": "orbital make-up of the electronic states", "method": {"name": "r²SCAN, with Löwdin's projections of the states", "program": "our DFT code", "known_error": "In our tests on 61 crystals, our DFT code and VASP agreed within 0.05 eV on a centre and 1 point on a share nine times in ten, but another choice of orbitals often changes a share by 10 to 60% of itself, and typically moves a centre by 0.1 eV, or by 0.3 for an early metal's d and 0.7 for a metal's p."}, "notes": ["Our DFT code projects the states on free atoms' orbitals, made orthogonal by Löwdin's method, and our own script averages over energy, so counts and shares are approximate.", "A shell's centre is the mean energy of the middle 80% of its filled states, over all its element's atoms, and its marks are the means around their 10% and 90% points. Its count includes its share of the bonds, so a formally empty shell has one too.", "Energies are from the Fermi level, and states are counted down to −12 eV, or −17 for Y 4d, Ga 4s and Ga 4p. A shell may have gaps between its marks, so its centre is a mean and needn't be a level. Weight in a distant band can pull a mark far out, and the centre too.", "Densities of states are of both spins, and are converged to about 5%, except beside narrow peaks and in dips. Those at the Fermi level are averaged over about 0.1 eV, so beside a steep edge they take in its tail.", "The rest of the states lies in shells that aren't named, such as most elements' outer s, or in no orbital, as between the atoms. Most metals' empty p shells aren't projected on, so their neighbours' counts and shares take in part of that weight.", "The d shell of Y is wide enough to take in part of the neighbours' states, so its weight in the filled states and at the Fermi level can be too high.", "These states are calculated without spin–orbit coupling, which would split Au 5d."], "values": {"filled_shells": {"Y 4d": {"electrons_per_atom": 2.0, "centre_eV": -2.52, "lower_mark_eV": -6.9, "upper_mark_eV": -0.2}, "Ag 4d": {"electrons_per_atom": 9.8, "centre_eV": -4.84, "lower_mark_eV": -6.2, "upper_mark_eV": -3.5}, "Au 5d": {"electrons_per_atom": 9.6, "centre_eV": -5.21, "lower_mark_eV": -6.5, "upper_mark_eV": -3.6}, "Ga 4s": {"electrons_per_atom": 1.3, "centre_eV": -6.85, "lower_mark_eV": -9.3, "upper_mark_eV": -1.7}, "Ga 4p": {"electrons_per_atom": 2.6, "centre_eV": -3.32, "lower_mark_eV": -6.7, "upper_mark_eV": -0.5}}, "states_at_the_fermi_level_per_eV_per_atom": 0.48, "mean_states_per_eV_per_atom_in_ranges_from_the_fermi_level": {"−1.5 to 0 eV": 0.44, "−0.3 to 0 eV": 0.48, "0 to 0.3 eV": 0.53, "0 to 1.5 eV": 0.4}, "shares_at_the_fermi_level_percent": {"Y 4d": 36, "Ga 4p": 35, "Au 5d": 9, "Ga 4s": 3, "Ag 4d": 2, "the rest": 15}, "states_at_the_fermi_level_per_eV_per_atom_of_its_element": {"Y 4d": 0.88, "Ag 4d": 0.074, "Au 5d": 0.11, "Ga 4s": 0.051, "Ga 4p": 0.56}}, "structure": {"cell": {"a": 4.199, "c": 11.329}, "sites": [["Y", "2g", 0, 0.5, 0.2585], ["Ag", "1a", 0, 0, 0], ["Au", "1c", 0.5, 0.5, 0.5], ["Au", "1d", 0, 0, 0.5], ["Au", "2g", 0, 0.5, 0.8482], ["Ga", "1b", 0.5, 0.5, 0], ["Ga", "2g", 0, 0.5, 0.6314]], "relaxed_in": "r²SCAN", "starting_structure": "a calculated one from the Alexandria database"}, "ground_state": {"method": "r²SCAN", "program": "our DFT code", "energy_above_hull_meV_per_atom": 70, "magnetic_order": "none"}, "notes_on_the_results": {"notes": ["Within 1.5 eV of the Fermi level the density of states, per eV and atom and averaged over about 0.1 eV, is highest (0.57) at +0.30 eV. It stays above half of that from −1.93 to +1.28 eV, which reaches beyond those 1.5 eV. Within 1.5 eV of the Fermi level it is lowest (0.22) at +1.45 eV."]}, "run_times": {"this_property": ["Our DFT code, r²SCAN single point with density of states (10 atoms, 324 k-points, 1,536-point k-mesh for the density of states): 40 s on 16 vCPUs (AMD EPYC)."]}}